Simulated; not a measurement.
{"formula": "Sr3Ir2As4", "space_group": "C2/m", "property": "electric field gradients and quadrupole couplings", "method": {"name": "r²SCAN", "program": "dft", "known_error": "These runs use's own PAW data, which differ from the ground state's."}, "notes": ["The gradients are for atoms at rest. Vzz is the tensor's principal value of largest size. A coupling is the size of eQVzz/h, for the isotope's tabulated quadrupole moment Q (Stone, IAEA, INDC(NDS)-0833, 2021). A site's number counts its element's sites in the structure's order.", "Spin–orbit coupling is left out, which can move the gradients at and beside Ir. In our tests it moved some heavy elements' by next to nothing, and Bi's in Bi₂Se₃ by over half."], "caution": "Some of these results are doubtful; see the notes after them.", "values": {"sites": {"Sr1": {"Vzz_1e21_V_per_m2": 5.56, "asymmetry": 0.19, "isotope": "87Sr", "quadrupole_coupling_size_MHz": 41.0, "highest_NQR_line_MHz": 6.81}, "Sr2": {"Vzz_1e21_V_per_m2": 2.08, "asymmetry": 0.49, "isotope": "87Sr", "quadrupole_coupling_size_MHz": 15.3, "highest_NQR_line_MHz": 2.51}, "Ir": {"Vzz_1e21_V_per_m2": 7.6, "asymmetry": 0.37, "Vzz_axis": "at 20° to its shortest bond (to As)", "isotope": "191Ir", "quadrupole_coupling_size_MHz": 150, "highest_NQR_line_MHz": 76.7}, "As1": {"Vzz_1e21_V_per_m2": 6.52, "asymmetry": 0.96, "isotope": "75As", "quadrupole_coupling_size_MHz": 49.1, "highest_NQR_line_MHz": 28.0}, "As2": {"Vzz_1e21_V_per_m2": 18.4, "asymmetry": 0.69, "isotope": "75As", "quadrupole_coupling_size_MHz": 138, "highest_NQR_line_MHz": 74.4}}}, "structure": {"cell": {"a": 12.092, "b": 4.351, "c": 8.888, "beta": 113.95}, "sites": [["Sr", "2a", 0, 0, 0], ["Sr", "4i", 0.3802, 0, 0.2897], ["Ir", "4i", 0.3052, 0, 0.6224], ["As", "4i", 0.1071, 0, 0.3933], ["As", "4i", 0.2996, 0, 0.8977]], "relaxed_in": "r²SCAN", "starting_structure": "a calculated one from the Alexandria database"}, "ground_state": {"method": "r²SCAN", "program": "dft", "energy_above_hull_meV_per_atom": 85, "magnetic_order": "none"}, "notes_on_the_results": {"notes": ["By Löwdin's projections in the DFT code, Ir's d orbitals hold 8.06 electrons, and dxy + dx²−y² − (dxz + dyz)/2 − dz² is +0.01, with z along the axis of Vzz. These counts move charge from anions to cations, so they compare only between sites with like neighbours, and to about 0.03 electron. A positive imbalance makes Vzz more positive, but uneven p orbitals, which aren't counted, often outweigh it.", "The gradient at Ir is less sure than the known error says.", "At Sr1, Sr2, As1 and As2, a coarser mesh of k-points may change the gradient by up to a quarter, or by 0.04 × 10²¹ V/m² where it is small.", "Where the asymmetry is near 1, Vzz's sign and axis say little."]}, "run_times": {"this_property": ["r²SCAN single point with electric field gradients (9 atoms, 1,920 k-points): 46 s on 16 vCPUs (Intel Xeon).", "r²SCAN single point with electric field gradients on a coarser k-mesh as a check (9 atoms, 972 k-points): 2.9 min on 4 vCPUs (Intel Xeon).", "r²SCAN single point (9 atoms, 480 k-points): 15 s on 16 vCPUs (AMD EPYC).", "Together these used 28 vCPU-minutes."]}}